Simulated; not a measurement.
{"formula": "BiAsSe3", "space_group": "P2_1/m", "property": "Seebeck coefficient against doping and temperature", "of": {"carriers": "holes"}, "method": {"name": "Boltzmann equation at a constant relaxation time, on r²SCAN's bands with spin–orbit coupling and without rVV10", "program": "The DFT code and BoltzTraP2 26.3.1", "known_error": "In our tests on 18 doped crystals with gaps under 1 eV in r²SCAN, it missed 76 measured coefficients by 24 μV/K in the median, and nine in ten by under 100. Our checks add no k-points between the lines that a note describes, so a value can occasionally be off by several times what they show, above all where many bands cross near an edge, as in a supercell."}, "notes": ["Each mass is that of one parabolic band with as many holes and the same conductivity or Seebeck coefficient. Those are of the holes alone, and count the undoped crystal's own among them.", "The values without an axis are for grains of all orientations side by side. In so low a symmetry the axes are the conductivity's principal ones, which are found anew at each doping and temperature.", "While one sign of carrier conducts, the coefficient depends on how the relaxation time changes with energy, and not on its length. The second set of values has scattering in proportion to the density of states, which in doped crystals missed measurements by more, nearly always falling short, and sometimes had the wrong sign.", "Doping only moves the Fermi level in the static crystal's bands, which is crude at 10²¹ per cm³. Phonon drag and polarons are left out, and whether the crystal can be so doped or so heated isn't calculated.", "The remaining notes are on the crystal's structure and ground state.", "The ground state's two gaps alone don't show whether spin–orbit coupling has inverted the bands.", "Without spin–orbit coupling, the gap in r²SCAN+rVV10 of a compound of Pb, Bi or Po can be far wider than the real one, as it is in PbTe and Bi₂Te₃.", "With spin–orbit coupling a gap in r²SCAN+rVV10 is usually too narrow, unless the bands are inverted, so it needn't be nearer the real one than the gap without."], "caution": "Some of these results are doubtful; see the notes after them.", "structure": {"cell": {"a": 6.305, "b": 3.93, "c": 10.842, "beta": 96.2}, "sites": [["Bi", "2e", 0.1861, 0.25, 0.1335], ["As", "2e", 0.2596, 0.25, 0.4812], ["Se", "2e", 0.577, 0.25, 0.3692], ["Se", "2e", 0.7568, 0.25, 0.055], ["Se", "2e", 0.9303, 0.25, 0.6738]], "relaxed_in": "r²SCAN+rVV10", "starting_structure": "a calculated one from the Alexandria database"}, "values": {"net_doping_per_cm3": [1e+18, 1e+19, 1e+20, 1e+21], "seebeck_coefficient_microvolt_per_K": {"300 K": [295, 222, 78, 38], "600 K": [60, 169, 163, 74], "900 K": [34, 66, 186, 106]}, "seebeck_coefficient_with_scattering_by_density_of_states_microvolt_per_K": {"300 K": [210, 169, 32, -13], "600 K": [59, 122, 74, -20], "900 K": [35, 49, 88, -8]}, "seebeck_coefficient_by_axis_microvolt_per_K": {"best conducting": {"300 K": [246, 221, 68, 38], "600 K": [35, 156, 177, 77], "900 K": [43, 74, 199, 110]}, "second": {"300 K": [350, 224, 86, 35], "600 K": [165, 220, 142, 65], "900 K": [76, 117, 184, 94]}, "third": {"300 K": [276, 220, 87, 46], "600 K": [-70, 81, 174, 83], "900 K": [-46, -34, 155, 114]}}, "conductivity_over_relaxation_time_1e18_per_ohm_m_s": {"300 K": [0.11, 0.84, 6.8, 39], "600 K": [0.95, 1.2, 6.0, 34], "900 K": [2.9, 3.0, 5.4, 29]}, "conductivity_over_relaxation_time_by_axis_1e18_per_ohm_m_s": {"best conducting": {"300 K": [0.15, 1.2, 9.0, 63], "600 K": [1.3, 1.6, 8.0, 54], "900 K": [4.1, 4.2, 7.6, 46]}, "second": {"300 K": [0.15, 1.0, 8.7, 35], "600 K": [0.97, 1.4, 7.3, 32], "900 K": [2.7, 2.9, 5.9, 28]}, "third": {"300 K": [0.046, 0.34, 2.8, 19], "600 K": [0.53, 0.57, 2.6, 17], "900 K": [1.9, 1.8, 2.6, 15]}}, "undoped_seebeck_coefficient_microvolt_per_K": {"300 K": 30, "600 K": 43, "900 K": 30}, "undoped_seebeck_coefficient_with_scattering_by_density_of_states_microvolt_per_K": {"300 K": -43, "600 K": 49, "900 K": 33}, "undoped_seebeck_coefficient_by_axis_microvolt_per_K": {"best conducting": {"300 K": -72, "600 K": 18, "900 K": 39}, "second": {"300 K": 207, "600 K": 153, "900 K": 70}, "third": {"300 K": -24, "600 K": -87, "900 K": -47}}, "undoped_conductivity_over_relaxation_time_1e18_per_ohm_m_s": {"300 K": 0.071, "600 K": 0.94, "900 K": 2.9}, "undoped_conductivity_over_relaxation_time_by_axis_1e18_per_ohm_m_s": {"best conducting": {"300 K": 0.11, "600 K": 1.3, "900 K": 4.1}, "second": {"300 K": 0.073, "600 K": 0.94, "900 K": 2.7}, "third": {"300 K": 0.03, "600 K": 0.53, "900 K": 1.9}}, "undoped_carriers_of_each_sign_per_cm3": {"300 K": 4.3e+17, "600 K": 7.9e+18, "900 K": 3.2e+19}, "fermi_level_below_the_valence_band_top_eV": {"300 K": [-0.06, 0.01, 0.12, 0.33], "600 K": [-0.07, -0.04, 0.09, 0.31], "900 K": [-0.07, -0.06, 0.03, 0.27]}, "conductivity_mass_in_electron_masses": {"300 K": [0.33, 0.34, 0.41, 0.72], "600 K": [0.41, 0.41, 0.48, 0.82], "900 K": [0.56, 0.56, 0.61, 0.96]}, "seebeck_mass_in_electron_masses": {"300 K": [0.54, 0.55, 0.58, 1.3], "600 K": [0.65, 0.65, 0.76, 1.3], "900 K": [0.86, 0.87, 0.93, 1.3]}, "highest_power_factor_over_relaxation_time_1e10_W_per_m_K2_s": {"300 K": 8.7, "600 K": 22, "900 K": 35}, "doping_at_that_power_factor_per_cm3": {"300 K": 5e+20, "600 K": 5e+20, "900 K": 6e+20}, "seebeck_coefficient_at_that_power_factor_microvolt_per_K": {"300 K": 61, "600 K": 102, "900 K": 131}, "with_a_coefficient_of_at_least_100_microvolt_per_K": {"highest_power_factor_over_relaxation_time_1e10_W_per_m_K2_s": {"300 K": 4.9}, "doping_at_that_power_factor_per_cm3": {"300 K": 3e+19}, "seebeck_coefficient_at_that_power_factor_microvolt_per_K": {"300 K": 147}}, "gap_of_these_bands_eV": 0.15}, "ground_state": {"method": "r²SCAN+rVV10", "program": "dft", "energy_above_hull_meV_per_atom": 66, "magnetic_order": "none"}, "notes_on_the_results": {"notes": ["The undoped crystal's own electrons and holes change the coefficient by 10 μV/K or more up to 10¹⁸ per cm³ at 300 K, up to 10¹⁹ at 600 K and up to 10²⁰ at 900 K, and the second set's often at heavier doping and lower temperature too. Those values hang on the gap, and on giving electrons and holes the same relaxation time. r²SCAN usually makes a gap too narrow. HSE06 gives these bands a gap of 0.30 eV.", "The bands have a gap of 0.15 eV, against a gap of 0.54 eV without spin–orbit coupling.", "Within 0.3 eV of their top, the valence bands have maxima at a point near k = (0.17, 0, −0.03) (2 valleys) and at a point near k = (0.08, 0.15, 0.47) (2 valleys, 0.22 eV lower). Here k is in the reciprocal axes of the conventional cell. Valleys with a barrier of under 15 meV between them count as one. Where two bands cross, the interpolation can make the crossing look like a valley.", "The sums count the calculated bands' states within 1.2 eV of the band edges, with BoltzTraP2's limit on the Fermi function's argument (fd._FD_XMAX) set to 60. For the second set, our script finds the mean squared velocity at each energy in bins of 0.005 meV, on up to eight randomly shifted k-meshes.", "BoltzTraP2 interpolated the bands from 1,359 k-points that symmetry leaves distinct, and misses further points near the edges by about 1 meV. The crystal's lattice planes lie up to 10.8 Å apart, so each k-point near a band edge was put on a line of 12 across the zone, at right angles to those planes. As a check, the sums were repeated with lines of half as many, and with a Fourier series that is smoother from one line to the next, and on a coarser mesh of the interpolated bands, each time with other random shifts. That changes the given tables of Seebeck coefficients and conductivities by 5% or less, with a coefficient's size taken as at least 86 μV/K and at most 500.", "The undoped values hang on the gap, and the coefficient above all on the assumption that electrons and holes have the same relaxation time. At 300 K the two sets disagree even in its sign, so the bands alone don't settle it.", "The highest power factor is sought among the dopings of 10¹⁷ to 10²¹ per cm³ that give the coefficient the carriers' own sign, and leave the Fermi level within 0.5 eV of the gap. At 300 K its coefficient is under 100 μV/K in size, so the carriers' own conduction of heat would leave a poor thermoelectric."]}, "run_times": {"this_property": ["r²SCAN single point, 2 runs (10 atoms): 9 s (36 k-points) and 19 s (150 k-points) on 4 vCPUs (AMD EPYC).", "r²SCAN single point with band energies (10 atoms, 80 k-points, bands at 144 k-points): 12 s on 16 vCPUs (AMD EPYC).", "r²SCAN single point with band energies (10 atoms, 80 k-points, bands at 42 k-points): 21 s on 4 vCPUs (AMD EPYC).", "r²SCAN+SOC single point with band energies, 4 runs (10 atoms, 72 k-points): from 15 s (bands at 28 k-points) to 95 s (bands at 158 k-points) on 16 vCPUs, summing to 3.0 min.", "r²SCAN+SOC single point with band energies, 4 runs (10 atoms, 72 k-points): from 72 s to 1.9 min (both of those: bands at 233 k-points) on 16 vCPUs (Intel Xeon), summing to 6.4 min.", "BoltzTraP2, band interpolation and Boltzmann transport, 4 runs (10 atoms, 8 bands): from 35 s to 83 s (both of those: 1,359 irreducible k-points) on 4 vCPUs (AMD EPYC), summing to 4.0 min.", "BoltzTraP2, band interpolation and search for valleys (10 atoms, 8 bands, 434 irreducible k-points): 11 s on 4 vCPUs (AMD EPYC).", "Together these used 2.9 vCPU-hours."]}}